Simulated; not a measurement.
{"formula": "Ca8Cu2Au", "space_group": "Cm", "property": "plasma frequency and Fermi velocity", "method": {"name": "r²SCAN", "program": "The DFT code and BoltzTraP2 26.3.1", "known_error": "In our tests on 28 metals, its plasma frequencies missed the measured ones by 13% in the median and were mostly too high, most of all in the magnets Fe and FeSn, at 1.7 and 2.6 times the measured."}, "notes": ["BoltzTraP2 interpolated the bands from 3807 irreducible k-points. The sums over the Fermi surface are at 300 K, without spin–orbit coupling. The plasma frequency is Drude's, unscreened. All electrons are taken to have one mean free path λ, which isn't calculated. Correlations that make electrons heavier are left out."], "structure": {"cell": {"a": 8.835, "b": 13.129, "c": 6.468, "beta": 108.35}, "sites": [["Ca", "2a", 0, 0, 0], ["Ca", "2a", 0.2845, 0, 0.6214], ["Ca", "4b", 0.1342, 0.2899, 0.7936], ["Ca", "4b", 0.3467, 0.3689, 0.396], ["Ca", "4b", 0.4298, 0.1343, 0.1898], ["Cu", "4b", 0.1477, 0.1859, 0.3278], ["Au", "2a", 0.6399, 0, 1.0073]], "relaxed_in": "r²SCAN", "starting_structure": "a calculated one from the Alexandria database"}, "values": {"plasma_frequency_eV": 2.59, "rms_fermi_velocity_1e5_m_per_s": 3.18, "resistivity_times_mean_free_path_1e-16_ohm_m2": 25.1, "lowest_plasma_frequency_eV": 2.4, "highest_plasma_frequency_eV": 2.7, "resistivity_times_mean_free_path_along_best_axis_1e-16_ohm_m2": 23.4, "resistivity_times_mean_free_path_along_worst_axis_1e-16_ohm_m2": 27.2}, "ground_state": {"method": "r²SCAN", "program": "dft", "energy_above_hull_meV_per_atom": 96, "magnetic_order": "none"}, "notes_on_the_results": {"notes": ["The plasma frequency is 2.70 eV at 2° from a, 2.66 along b and 2.40 at 2° from the normal to the ab plane, with a root mean square of 2.59. On their own k-mesh, these sums have 0.83 states per eV and atom at the Fermi level.", "The resistivity times λ is 23.4 × 10⁻¹⁶ Ω m² at 5° from a, 24.9 along b and 27.2 at 5° from the normal to the ab plane, with a harmonic mean of 25.1."]}, "run_times": {"this_property": ["r²SCAN single point with band energies, 11 runs (11 atoms, 150 k-points): from 18 s (bands at 69 k-points) to 2.2 min (bands at 1,269 k-points) on 16 vCPUs, summing to 11 min.", "BoltzTraP2, band interpolation and Boltzmann transport, 4 runs (11 atoms, 7 bands): from 3 s (69 irreducible k-points) to 8 s (1,370 irreducible k-points) on 4 vCPUs (AMD EPYC), summing to 17 s.", "BoltzTraP2, band interpolation and Boltzmann transport (11 atoms, 7 bands, 3,807 irreducible k-points): 33 s on 32 vCPUs (Intel Xeon).", "Together these used 3.3 vCPU-hours."]}}